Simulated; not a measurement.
{"property": "formation energy and charge levels of a defect in a 2D semiconductor or insulator", "host": "monolayer GaS (GaSe type)", "formula": "GaS", "defect": "an adatom of Cu", "symbol": "Cu_ad", "series": ["Adatoms on monolayer GaS, with what is put in changing", "Monolayers with Cu as an adatom, with the host changing"], "method": "Plane-wave PAW DFT in our DFT code, on a free-standing monolayer that repeats only in its plane, with no symmetry and no vibrations. r²SCAN+rVV10 made 85 rough relaxations in a cell of 48 sites at one k-point, from different sites, remade bonds, random moves and net spins, and from the lowest neutral shapes among 120 relaxations in a learned potential. The search had no starts from the learned potential PET-MAD. In 3,051 other cases its starts gave a neutral form over 0.1 eV (4% of a typical gap) below the other first starts' in 1.0%, and such a form of another defect in 2.4%. That test covered only neutral states. r²SCAN+rVV10 relaxed the lowest few at each charge in the main cell of 144 sites at Γ, and HSE06, which has no dispersion here, relaxed the lowest few of those, and each charge's shape at the next. r²SCAN+rVV10 also tried HSE06's lowest. rev-vdW-DF2 relaxed only r²SCAN+rVV10's lowest, or failing that HSE06's. Each of these three functionals has its own lattice, which is held. Forces were brought under 0.025 eV/Å. The charges from −2 to +2 were tried. The screened hybrid is a single point on HSE06's structure. It is r²SCAN with a share of exact exchange that follows the sheet's calculated screening, from 15% at short range to 100% at long range. Spin–orbit coupling is only in the values that name it, which are single points with any moment along the normal. Each listed charge's lowest state in the main cell was tested by our DFT code's search for lower electronic states. A charged cell is corrected to a lone defect by our own form of the dielectric-slab correction (after Komsa and others, Phys. Rev. X 4, 031044), with r²SCAN+rVV10's static polarisabilities and the far atoms' potentials.", "lab_check_and_known_error": "This kind missed its lab check for levels, sites and ionisation energies, and passed it for the type of doping. The levels were measured by tunnelling in Mo and W dichalcogenides on substrates, while these sheets are free, and are themselves uncertain by 0.1 to 0.35 eV. With spin–orbit shifts added, HSE06's one-electron levels missed 21 measured depths by 0.30 eV on average (14% of the gap, against a mark of 10%), mostly by being shallower, and ordered 87% of clearly different pairs rightly. Its charge transition levels missed 12 by 0.29 eV (15%), the screened hybrid's by 0.27 (14%), and both ordered only 55% rightly. HSE06 had the measured type of doping in 24 of 26 cases, and the site, shape or spin in 10 of 14, some of them measured on thicker crystals, and two hosts' ionisation energies missed by 3% on average. Before doubtful measurements were set aside those were 25 of 29, 10 of 15 and, for three hosts, 6%. No formation energy was checked against a measurement. In r²SCAN+rVV10, and mostly in Mo and W dichalcogenides, a cell about twice as large moved formation energies and levels by 0.02 eV on average (under 1% of the mean energy or gap), though a shallow carrier's can move by 0.2. In that functional VASP repeated 49 formation energies to 0.02 eV on average (0.7% of their mean size), and 99 levels to under 0.01 eV (0.3% of the gap). In 59 cases from across this kind, a search with three times the starts found an HSE06 state that was over 0.1 eV lower (4% of a typical gap) at 10 of 195 charges, by up to 0.85 eV, though at none in a Mo or W dichalcogenide.", "definitions": "A defect counts as named while its guests stay near their sites and no other atom leaves its own by most of a bond. Other defects of the same atoms, such as swaps, weren't searched in full. Charge transition levels are thermodynamic, between the lowest shapes and spins found at each charge, and include the weakly screened energy of charging a sheet in vacuum. Of the band gaps, only the screened hybrid's and G₀W₀'s have that energy too, so a level just beyond another method's edge (a negative depth) can be inside a free sheet's gap. The screened hybrid's depths can be a few tenths of an eV too large, as its gap is mostly wider than G₀W₀'s and lacks spin–orbit coupling. A substrate or a dielectric would narrow the gap, and make donors and acceptors shallower. A carrier spreads over the cell if its mean weight on the outer half of the atoms is over 60% of that on all. A charge that is only such a carrier isn't counted, and a method that doesn't hold a charge has no value for its levels. A defect that is positive at mid-gap acts as a donor, and one that is negative as an acceptor, while a neutral one may still be a deep trap. There two charges are given where a level lies within 0.1 eV, and a neutral defect's spread carrier counts as given up. The screening length is 2π times the in-plane polarisability. One-electron levels are Kohn–Sham eigenvalues above that method's valence band, aligned by the far atoms with no charge correction. They're among the ten bands on either side of the last filled one, less those that spread over the cell. Without spin or spin–orbit coupling each holds two electrons. HSE06's solid reservoirs have r²SCAN+rVV10's cells, which are scaled to its own minimum unless they hold layers, chains or molecules. In a limit that is rich in one of the host's elements, the monolayer sets the other's, and no further compound is considered. A method in which the monolayer is unstable against its elements has no such limits. Heights count from the bent sheet, and nearest atoms are in Å from the defect's middle, with z along the normal. Moments are Hirshfeld's. A small v is a vacancy.", "notes": ["At the charge +2, r²SCAN+rVV10 didn't hold a further hole at the defect.", "In r²SCAN+rVV10 the level to the charge -2 lies well inside the conduction band, and isn't listed."], "host_values": {"lattice_constants_Å": {"HSE06": [3.598], "r²SCAN+rVV10": [3.577], "rev-vdW-DF2": [3.61]}, "bonds_in_HSE06_Å": {"Ga–S": [2.33], "Ga–Ga": [2.46]}, "band_gap_eV": {"HSE06": 3.24, "screened hybrid": 4.29, "r²SCAN+rVV10": 2.81, "rev-vdW-DF2": 2.43, "r²SCAN+rVV10 with spin–orbit coupling": 2.8, "G₀W₀ from r²SCAN, on HSE06's structure": 4.25}, "valence_band_from_the_vacuum_eV": {"HSE06": -6.78, "screened hybrid": -7.34, "r²SCAN+rVV10": -6.49, "rev-vdW-DF2": -6.45, "r²SCAN+rVV10 with spin–orbit coupling": -6.49}, "static_screening_length_in_r²SCAN+rVV10_Å": 32.8, "carriers_trapped_by_the_perfect_sheet": {"about": "In the same cells and methods, the sheet with no defect was searched for a pair of holes or of electrons that traps itself, from joined atoms and broken bonds, and in HSE06 for a single carrier, from a few distortions. A positive depth means that they are lower trapped than in the band, and a negative one that the state is metastable. No barrier to trapping was calculated, and none of this was checked against a measurement.", "states": [{"carriers": "two electrons", "structure_in_HSE06": "Of the host's atoms, these have drawn together: Ga–Ga from 4.36 to 2.71 Å. Of the host's atoms, these have drawn apart: Ga–S from 2.33 to 3.26 Å and Ga–S from 2.33 to 3.27 Å.", "transition": "(0/-2)", "below_the_conduction_band_eV": {"HSE06": -0.64, "screened hybrid": -0.13, "r²SCAN+rVV10": -0.77}}, {"carriers": "a hole", "structure_in_HSE06": "No bond is made or broken. The largest moment is 0.12 μB, on Ga.", "transition": "(+1/0)", "above_the_valence_band_eV": {"HSE06": -0.27, "screened hybrid": 0.25}}, {"carriers": "two holes", "structure_in_HSE06": "Of the host's atoms, these have drawn apart: Ga–Ga from 2.46 to 4.32 Å.", "transition": "(+2/0)", "above_the_valence_band_eV": {"HSE06": -0.43, "screened hybrid": 0.01, "r²SCAN+rVV10": -0.83}}]}, "formation_energy_eV_per_formula_unit": {"HSE06": -1.55, "r²SCAN+rVV10": -1.46, "rev-vdW-DF2": -1.28}}, "formation_energy_when_neutral_eV": {"from fcc Cu": {"HSE06": 2.39, "r²SCAN+rVV10": 2.69, "rev-vdW-DF2": 2.45}}, "energy_released_as_the_free_neutral_atom_joins_the_sheet_eV": {"HSE06": 0.69, "r²SCAN+rVV10": 1.44, "rev-vdW-DF2": 1.15}, "charge_with_the_Fermi_level_at_mid_gap": {"HSE06": "+1", "screened hybrid": "+1", "r²SCAN+rVV10": "+1", "rev-vdW-DF2": "+1"}, "charges_stable_within_the_gap": {"HSE06": [1, 0, -1], "screened hybrid": [1, 0, -1]}, "charge_transition_levels": [{"transition": "(+1/0)", "from_the_vacuum_eV": {"HSE06": -4.66, "screened hybrid": -4.82, "r²SCAN+rVV10": -4.9, "rev-vdW-DF2": -5.04, "r²SCAN+rVV10 with spin–orbit coupling": -4.9}, "above_the_valence_band_eV": {"HSE06": 2.11, "screened hybrid": 2.52, "r²SCAN+rVV10": 1.6, "rev-vdW-DF2": 1.4, "r²SCAN+rVV10 with spin–orbit coupling": 1.59}, "below_the_conduction_band_eV": {"HSE06": 1.13, "screened hybrid": 1.77, "r²SCAN+rVV10": 1.21, "rev-vdW-DF2": 1.03, "r²SCAN+rVV10 with spin–orbit coupling": 1.21}}, {"transition": "(0/-1)", "from_the_vacuum_eV": {"HSE06": -4.39, "screened hybrid": -4.42, "r²SCAN+rVV10": -4.45, "rev-vdW-DF2": -4.73, "r²SCAN+rVV10 with spin–orbit coupling": -4.45}, "above_the_valence_band_eV": {"HSE06": 2.38, "screened hybrid": 2.92, "r²SCAN+rVV10": 2.04, "rev-vdW-DF2": 1.72, "r²SCAN+rVV10 with spin–orbit coupling": 2.04}, "below_the_conduction_band_eV": {"HSE06": 0.86, "screened hybrid": 1.38, "r²SCAN+rVV10": 0.76, "rev-vdW-DF2": 0.71, "r²SCAN+rVV10 with spin–orbit coupling": 0.76}}], "agreement_of_the_methods": "HSE06, r²SCAN+rVV10 and rev-vdW-DF2 agree on the sign of the formation energy from the elements, and span 0.30 eV, or 11% of the largest. HSE06, screened hybrid, r²SCAN+rVV10 and rev-vdW-DF2 agree on its charge at mid-gap. From the vacuum, the 4 functionals' (+1/0) levels span 0.38 eV, or 12% of HSE06's gap. From the vacuum, the 4 functionals' (0/-1) levels span 0.34 eV, or 11% of HSE06's gap.", "states": [{"charge": 1, "method": "HSE06", "net_spin_μB": 0, "structure": "One Cu lies 1.16 Å beyond the sheet's outer plane of atoms, in a hollow, with 3 S at 2.36 Å.", "Bader_charges_e": ["Cu +0.58"], "one_electron_levels_in_the_gap_eV": {"HSE06": ["2.91: empty, 46% on Ga, 31% on S, 22% on Cu"], "r²SCAN+rVV10 with spin–orbit coupling": ["2.41 (×2): empty"]}, "charge_correction_eV": 0.84, "nearest_atoms": ["Cu 0.00 0.00 3.40", "S 0.00 -2.03 2.21", "S 1.76 1.02 2.21", "S -1.76 1.02 2.21", "Ga 1.85 -1.07 1.10", "Ga -1.85 -1.07 1.10", "Ga 0.00 2.14 1.10"], "next_states_found": [{"higher_by_eV": {"HSE06": 0.05}, "net_spin_μB": 0, "structure": "One Cu lies 1.24 Å beyond the sheet's outer plane of atoms, in line with a site of Ga along the normal, with 3 S at 2.38 Å and 1 Ga at 2.54 Å."}]}, {"charge": 0, "method": "HSE06", "net_spin_μB": 1, "structure": "One Ga lies 0.56 Å inwards and 1.00 Å sideways from a site of Ga, with 3 Ga at 2.40 and 2.90 (×2) Å, 1 Cu at 2.46 Å and 2 S at 2.47 Å. From it, that site's other neighbours are 1 S at 3.96 Å. One Cu lies 1.55 Å outwards and 0.25 Å sideways from a site of Ga, with 3 S at 2.18 and 2.31 (×2) Å and 1 Ga at 2.46 Å.", "largest_moments_μB": ["Ga 0.30", "Ga 0.10", "Ga 0.06", "Ga 0.06", "S 0.06"], "Bader_charges_e": ["Ga +0.44", "Cu +0.46"], "one_electron_levels_in_the_gap_eV": {"HSE06": ["1.44: up, filled, 64% on Ga, 34% on S", "2.47: down, empty, 65% on Ga, 34% on S"], "r²SCAN+rVV10 with spin–orbit coupling": ["1.21: filled", "1.93: empty"]}, "nearest_atoms": ["Ga -0.65 0.38 0.65", "Cu 0.43 -0.25 2.77", "S 2.31 -1.34 2.64", "S 0.19 2.00 2.31", "S -1.63 -1.17 2.31", "Ga 0.22 -0.13 -1.53", "Ga -1.65 3.03 1.22", "Ga -3.46 -0.09 1.22", "Ga -1.58 2.99 -1.26", "Ga -3.38 -0.13 -1.26", "Ga 2.05 -3.21 1.34", "Ga 3.80 -0.17 1.34", "Ga -1.57 -3.24 1.22", "Ga 2.02 2.98 1.22", "S 0.22 2.03 -2.42", "S -1.65 -1.20 -2.42", "S -3.44 1.98 2.29"], "next_states_found": [{"higher_by_eV": {"HSE06": 0.28}, "net_spin_μB": 1, "structure": "One Cu lies 1.41 Å beyond the sheet's outer plane of atoms, in a hollow, with 3 S at 2.47 Å."}]}, {"charge": -1, "method": "HSE06", "net_spin_μB": 0, "structure": "One Ga lies 0.72 Å inwards and 1.27 Å sideways from a site of Ga, with 3 Ga at 2.40 and 2.75 (×2) Å, 1 Cu at 2.47 Å and 2 S at 2.64 Å. From it, that site's other neighbours are 1 S at 4.21 Å. One Cu lies 1.27 Å outwards and 0.20 Å sideways from a site of Ga, with 3 S at 2.19 and 2.29 (×2) Å and 1 Ga at 2.47 Å.", "Bader_charges_e": ["Ga +0.30", "Cu +0.43"], "one_electron_levels_in_the_gap_eV": {"HSE06": ["0.05 (×2): filled, 63% on S, 36% on Ga", "1.60: filled, 63% on Ga, 35% on S"], "r²SCAN+rVV10 with spin–orbit coupling": ["0.03 (×4): filled", "0.08 (×2): filled", "0.14 (×2): filled", "1.45 (×2): filled"]}, "charge_correction_eV": 0.76, "nearest_atoms": ["Ga -0.79 0.46 0.53", "Cu 0.48 -0.28 2.51", "S 2.38 -1.37 2.60", "S 0.29 2.00 2.37", "S -1.58 -1.26 2.37", "Ga 0.47 -0.28 -1.38", "Ga -1.55 2.99 1.26", "Ga -3.36 -0.16 1.26", "Ga -3.27 -0.19 -1.19", "Ga -1.47 2.93 -1.20", "S -1.53 -1.24 -2.36", "S 0.31 1.94 -2.36", "S -3.36 1.94 2.32", "Ga 3.86 -0.24 1.29", "Ga 2.13 -3.23 1.29", "Ga 2.08 2.92 1.24", "Ga -1.49 -3.27 1.24"]}], "lowest_neutral_shapes_of_the_search": [{"method": "r²SCAN+rVV10, roughly, in the small cell", "above_the_lowest_eV": 0.0, "net_spin_μB": 1, "structure": "One Ga lies 0.58 Å inwards and 1.01 Å sideways from a site of Ga, with 1 Cu at 2.37 Å, 3 Ga at 2.39 and 2.86 (×2) Å and 2 S at 2.51 Å. From it, that site's other neighbours are 1 S at 3.93 Å. One Cu lies 1.44 Å outwards and 0.23 Å sideways from a site of Ga, with 3 S at 2.15 and 2.26 (×2) Å and 1 Ga at 2.37 Å."}, {"method": "r²SCAN+rVV10, roughly, in the small cell", "above_the_lowest_eV": 0.34, "net_spin_μB": 1, "structure": "One Cu lies 0.76 Å beyond the sheet's outer plane of atoms, in a hollow, with 3 S at 2.17, 2.33 and 2.36 Å and 1 Ga at 2.33 Å. Of the host's atoms, these have drawn apart: Ga–S from 2.33 to 3.38 Å."}, {"method": "r²SCAN+rVV10, roughly, in the small cell", "above_the_lowest_eV": 0.34, "net_spin_μB": 1, "structure": "One Cu lies 0.64 Å beyond the sheet's outer plane of atoms, in a hollow, with 2 S at 2.12 and 2.15 Å and 2 Ga at 2.36 and 3.03 Å. Of the host's atoms, these have drawn apart: Ga–S from 2.33 to 3.41 Å."}, {"method": "r²SCAN+rVV10, roughly, in the small cell", "above_the_lowest_eV": 0.43, "net_spin_μB": 1, "structure": "One Cu lies 1.29 Å beyond the sheet's outer plane of atoms, in a hollow, with 3 S at 2.40 Å."}], "run_times": ["r²SCAN+rVV10 single point in our DFT code (48 atoms): 14 s on 4 vCPUs (AMD EPYC).", "r²SCAN+rVV10 rough relaxations of the search, up to eight in turn, in our DFT code, 15 runs (49 atoms): 106 to 4,796 s each on 4 vCPUs (AMD EPYC 9755).", "relaxations with a learned potential, and not DFT (49 atoms): 3 s on one shared H100.", "r²SCAN+rVV10 single point in our DFT code, 5 runs (144 to 145 atoms): 38 to 200 s each on 16 vCPUs (AMD EPYC, AMD EPYC 9755, Intel Xeon 6975P-C).", "r²SCAN+rVV10 relaxation in our DFT code, 11 runs (145 atoms): 124 to 476 s each on 16 vCPUs (AMD EPYC 9755, Intel Xeon 6975P-C).", "HSE06 single point in our DFT code (144 atoms): 14 s on one H200.", "HSE06 relaxation in our DFT code, 8 runs (145 atoms): 14 to 27 s each on one H100.", "HSE06 search for a lower electronic state in our DFT code, 4 runs (145 atoms): 41 to 54 s each on one H100.", "r²SCAN+rVV10 search for a lower electronic state in our DFT code, 4 runs (145 atoms): 317 to 519 s each on 16 vCPUs (AMD EPYC 9755, Intel Xeon 6975P-C).", "screened hybrid single point in our DFT code (144 atoms): 35 s on one H200.", "screened hybrid single point with a search for a lower electronic state in our DFT code, 3 runs (145 atoms): 55 to 112 s each on one H100.", "rev-vdW-DF2 single point in our DFT code (144 atoms): 43 s on 16 vCPUs (AMD EPYC).", "rev-vdW-DF2 relaxation with a search for a lower electronic state in our DFT code, 3 runs (145 atoms): 163 to 372 s each on 16 vCPUs (AMD EPYC 9755).", "r²SCAN+rVV10 spin–orbit single point in our DFT code (144 atoms): 12 s on one H200.", "r²SCAN+rVV10 spin–orbit single point with a search for a lower electronic state in our DFT code, 3 runs (145 atoms): 21 to 35 s each on one H100."]}